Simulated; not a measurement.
{"formula": "TmMgGa", "space_group": "P-62m", "property": "Seebeck coefficient against doping and temperature", "of": {"carriers": "holes"}, "method": {"name": "Boltzmann equation at a constant relaxation time, on HSE06's bands without spin–orbit coupling, as our own script fitted them to its levels and r²SCAN's", "program": "Our DFT code and BoltzTraP2 26.3.1", "known_error": "In our tests on five undoped semimetals at 300 K, it had the wrong sign in two, and missed the measured coefficients by 8 to 79 μV/K, while it gave another, Fe₂VAl, a false gap of about 1 eV. In later tests with our DFT code on ScAs and WSi₂, whose bands overlap by over 1 eV, it had the right signs, and missed their small coefficients by up to 7 μV/K. Our only test on a doped crystal whose bands overlap by over 0.1 eV in r²SCAN was Cu₃SbSe₄, which is really a semiconductor, and there it missed measured coefficients by up to 370 μV/K. Those tests were with spin–orbit coupling."}, "notes": ["Each mass is that of one parabolic band with as many holes and the same conductivity or Seebeck coefficient. Those are of the holes alone, and count the undoped crystal's own among them.", "The values without an axis are for grains of all orientations side by side.", "While one sign of carrier conducts, the coefficient depends on how the relaxation time changes with energy, and not on its length. The second set of values has scattering in proportion to the density of states, which in doped crystals missed measurements by more, nearly always falling short, and sometimes had the wrong sign. Among undoped semimetals it had the measured sign in CoSi, NbP, NbAs, TaAs and ScAs, but on r²SCAN's bands not in Fe₂VAl.", "Doping only moves the Fermi level in the static crystal's bands, which is crude at 10²¹ per cm³. Phonon drag and polarons are left out, and whether the crystal can be so doped or so heated isn't calculated.", "The remaining notes are on the crystal's structure and ground state.", "Tm is calculated as trivalent, with its 4f electrons held in the core, so their moment and levels are left out. Its PAW file is pslibrary's, regenerated with an added f projector that was set by agreement with VASP."], "caution": "Some of these results are doubtful; see the notes after them.", "values": {"net_doping_per_cm3": [1e+18, 1e+19, 1e+20, 1e+21], "seebeck_coefficient_microvolt_per_K": {"300 K": [-16, -16, -14, 17], "600 K": [-29, -28, -27, 26], "900 K": [-36, -36, -33, 27]}, "seebeck_coefficient_with_scattering_by_density_of_states_microvolt_per_K": {"300 K": [-1, -1, 1, -12], "600 K": [3, 3, 1, -26], "900 K": [3, 3, 1, -29]}, "seebeck_coefficient_by_axis_microvolt_per_K": {"a": {"300 K": [-7, -7, -6, 6], "600 K": [-16, -16, -13, 15], "900 K": [-26, -25, -21, 23]}, "c": {"300 K": [-23, -23, -21, 31], "600 K": [-39, -39, -39, 37], "900 K": [-45, -44, -43, 32]}}, "conductivity_over_relaxation_time_1e18_per_ohm_m_s": {"300 K": [73, 73, 70, 60], "600 K": [75, 74, 71, 63], "900 K": [76, 76, 74, 68]}, "conductivity_over_relaxation_time_by_axis_1e18_per_ohm_m_s": {"a": {"300 K": [49, 49, 48, 49], "600 K": [51, 50, 50, 50], "900 K": [53, 53, 52, 52]}, "c": {"300 K": [120, 120, 110, 84], "600 K": [120, 120, 120, 89], "900 K": [120, 120, 120, 100]}}, "undoped_seebeck_coefficient_microvolt_per_K": {"300 K": -16, "600 K": -29, "900 K": -36}, "undoped_seebeck_coefficient_with_scattering_by_density_of_states_microvolt_per_K": {"300 K": -1, "600 K": 3, "900 K": 3}, "undoped_seebeck_coefficient_by_axis_microvolt_per_K": {"a": {"300 K": -7, "600 K": -16, "900 K": -26}, "c": {"300 K": -23, "600 K": -39, "900 K": -45}}, "undoped_conductivity_over_relaxation_time_1e18_per_ohm_m_s": {"300 K": 73, "600 K": 75, "900 K": 77}, "undoped_conductivity_over_relaxation_time_by_axis_1e18_per_ohm_m_s": {"a": {"300 K": 49, "600 K": 51, "900 K": 53}, "c": {"300 K": 120, "600 K": 120, "900 K": 120}}, "undoped_carriers_of_each_sign_per_cm3": {"300 K": 3.2e+20, "600 K": 3.4e+20, "900 K": 4e+20}, "fermi_level_below_the_valence_band_top_eV": {"300 K": [0.5, 0.51, 0.53, 0.78], "600 K": [0.51, 0.51, 0.54, 0.77], "900 K": [0.53, 0.53, 0.55, 0.75]}, "conductivity_mass_in_electron_masses": {"300 K": [0.32, 0.32, 0.33, 0.47], "600 K": [0.33, 0.34, 0.35, 0.48], "900 K": [0.36, 0.37, 0.38, 0.51]}, "seebeck_mass_in_electron_masses": {"300 K": [0.34, 0.34, 0.35, 0.69], "600 K": [0.36, 0.36, 0.38, 0.76], "900 K": [0.43, 0.43, 0.45, 0.8]}, "highest_power_factor_over_relaxation_time_1e10_W_per_m_K2_s": {"300 K": 1.8, "600 K": 4.1, "900 K": 5.1}, "doping_at_that_power_factor_per_cm3": {"300 K": 1e+21, "600 K": 1e+21, "900 K": 1e+21}, "seebeck_coefficient_at_that_power_factor_microvolt_per_K": {"300 K": 17, "600 K": 26, "900 K": 27}, "overlap_of_these_bands_eV": 0.73}, "structure": {"cell": {"a": 7.16, "c": 4.376}, "sites": [["Tm", "3f", 0.4279, 0, 0], ["Mg", "3g", 0.7565, 0, 0.5], ["Ga", "1a", 0, 0, 0], ["Ga", "2d", "1/3", "2/3", 0.5]], "relaxed_in": "r²SCAN", "starting_structure": "a measured one from the Crystallography Open Database"}, "ground_state": {"method": "r²SCAN", "program": "our DFT code", "energy_above_hull_meV_per_atom": 0, "magnetic_order_without_4f_moments": "none"}, "notes_on_the_results": {"notes": ["The bands are r²SCAN's, corrected by a fit to HSE06's own levels at 77 k-points. Near the edges the fit misses a point that is left out of it by about 10 meV, on average.", "The bands have an overlap of 0.73 eV, against an overlap of 0.70 eV in r²SCAN. A narrow gap or an overlap can change much with the method, and these results with it. The 4f electrons of Tm are held in the core. That leaves out their moments, which would scatter the carriers, and their levels, which may lie in the gap and trap them.", "Within 0.3 eV of their top, the valence bands have maxima at Γ (one valley, shared by 2 bands).", "These bands leave out spin–orbit coupling, which our DFT code can't give with the PAW files that we made to hold 4f in the core. It would change the coefficient wherever it splits or moves a band's edge, and may well split the holes', which several bands share. In VASP's r²SCAN, the bands have an overlap of 0.75 eV with it, and an overlap of 0.71 eV without.", "BoltzTraP2 interpolated the bands from 656 k-points that symmetry leaves distinct, and misses further points in and around the overlap by about 2 meV.", "If the real crystal has a gap, even HSE06 may leave it too narrow or closed, since the structure was relaxed without one, which can move the bonds that set it.", "The undoped crystal's own electrons and holes change the coefficient by 10 μV/K or more up to 10²⁰ per cm³ at 300 K, up to 10²¹ at 600 K and up to 10²¹ at 900 K, and the second set's often at heavier doping and lower temperature too. Those values, of which some even have their sign reversed, hang on the overlap, and on giving electrons and holes the same relaxation time.", "The undoped values hang on the overlap, and the coefficient above all on the assumption that electrons and holes have the same relaxation time. At 600 and 900 K the two sets disagree even in its sign, so the bands alone don't settle it.", "The highest power factor is sought among the dopings of 10¹⁷ to 10²¹ per cm³ that give the coefficient the carriers' own sign, and leave the Fermi level within 0.5 eV of the overlap. At 300, 600 and 900 K it is still rising at one of those limits. At 300, 600 and 900 K its coefficient is under 100 μV/K in size, so the carriers' own conduction of heat would leave a poor thermoelectric."]}, "run_times": {"this_property": ["Our DFT code, r²SCAN single point with band energies, 4 runs (9 atoms, 360 k-points): from 34 s (bands at 9 k-points) to 43 s (bands at 39 k-points) on 4 vCPUs (Intel Xeon), summing to 2.5 min.", "Our DFT code, r²SCAN single point with band energies, 5 runs (9 atoms, 360 k-points): from 12 s (bands at 161 k-points) to 20 s (bands at 125 k-points) on 16 vCPUs, summing to 79 s.", "Gaussian-process model of a hybrid's correction to the bands, 4 runs: 2 s each on 4 vCPUs (AMD EPYC), summing to 8 s.", "Our DFT code, HSE06 single point with band energies, 3 runs (9 atoms, 45 k-points, light settings): from 2.5 min (bands at 20 k-points) to 3.4 min (bands at 28 k-points) on 16 vCPUs, summing to 8.8 min.", "BoltzTraP2, band interpolation and Boltzmann transport (9 atoms, 12 bands, 656 irreducible k-points): 24 s on 4 vCPUs (AMD EPYC).", "BoltzTraP2, band interpolation and search for valleys (9 atoms, 12 bands, 656 irreducible k-points): 19 s on 4 vCPUs (AMD EPYC).", "Together these used 2.9 vCPU-hours."]}}